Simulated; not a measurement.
{"formula": "BaSr3Ni", "space_group": "I4mm", "property": "optical response and colour of a metal", "method": {"name": "r²SCAN+rVV10", "program": "dft", "known_error": "In our tests on 21 metals, its reflectance near 633 nm missed the measured one by 4 percentage points in the median, but by 19 to 28 in copper, TiN and AuAl₂, and in an earlier test by 38 in VN."}, "notes": ["The spectrum is that of independent particles, without local fields or spin–orbit coupling. The free electrons' damping isn't calculated, but taken as 0.1 eV. The transitions between bands are smeared by 0.1 eV, and their lifetimes, which would smooth peaks and dips, are left out.", "A reflectance is a flat surface's at normal incidence, and the colour is that of its mirror reflection in daylight. They and ε are means over polarisations. The film is free-standing and has that mean ε, and the sunlight is AM1.5G. The sphere is far smaller than the wavelength, and a value for a range is a mean over photon energy. The dip is the lowest clear local minimum from 390 to 750 nm, and its place is only rough.", "Local fields would change ε most for light polarised perpendicular to its layers.", "The lowest plasmon is taken as the first energy at which ε₁ rises through zero with an ε₂ under 2, or under 5 if that zero is sharp. The strongest peak of energy loss can lie far higher."], "values": {"unscreened_plasma_energy_of_free_electrons_eV": 1.65, "least_unscreened_plasma_energy_over_polarisations_eV": 1.57, "polarisation_of_plasmon_and_onset": "along c", "lowest_plasmon_eV": 5.47, "interband_onset_eV": null, "reflectance_percent": {"450 nm": 54, "550 nm": 60, "633 nm": 59, "650 nm": 58}, "permittivity_at_633_nm": {"ε1": -6.1, "ε2": 12}, "dip_in_reflectance": {"wavelength_nm": 440, "reflectance_percent": 51}, "interband_ε2": {"0.5 eV": 49, "0.75 eV": 45, "1 eV": 30, "1.25 eV": 21, "1.5 eV": 16, "2 eV": 11, "3 eV": 4.6, "5 eV": 1.2}, "plasmonic_quality_−ε1/ε2_at_633_nm": 0.52, "colour_CIELAB": {"L*": 81, "a*": -2, "b*": 4, "C*": 4}, "sunlight_absorbed_by_an_opaque_piece_percent": 40, "daylight_through_a_10_nm_film_percent": 42, "width_of_hyperbolic_range_eV": 0.0, "absorption_of_a_small_sphere_in_water_um2_per_um3": {"400 to 700 nm": 40, "700 to 1350 nm": 7.7}, "mean_interband_ε2_from_800_to_2500_nm": 31}, "structure": {"cell": {"a": 6.018, "c": 12.435}, "sites": [["Ba", "2a", 0, 0, 0], ["Sr", "2a", 0, 0, 0.4714], ["Sr", "4b", 0, 0.5, 0.2358], ["Ni", "2a", 0, 0, 0.2356]], "relaxed_in": "r²SCAN+rVV10", "starting_structure": "a calculated one from the Open Quantum Materials Database"}, "ground_state": {"method": "r²SCAN+rVV10", "program": "dft", "energy_above_hull_meV_per_atom": 55, "magnetic_order": "none"}, "notes_on_the_results": {"notes": ["The free electrons' plasma energy is 1.65 eV (1.6 across c and 1.8 along c). The plasmon is given for light polarised along c, where the crystal conducts best. That polarisation's ε₁ first rises through zero at 0.18 eV, but with an ε₂ of 111 that is too damped to count as a plasmon. The lowest zero that is sharp, or has little loss, is the plasmon at 5.47 eV. By axis, the lowest plasmons are: 5.26 eV (a zero at 0.14 eV is too damped) across c and 5.47 eV (a zero at 0.18 eV is too damped) along c.", "Up to 8 eV, the mean ε₂ of the transitions between bands has a local peak of 1.8 at 6.5 eV. For light polarised along c, the ε₂ of the transitions between bands is already over 1 at 0.3 eV, the lowest energy that is looked at, so no onset is given. A clear window, in which it stays under 1 just above the plasmon, is looked for only where the plasmon lies under 5 eV.", "At 633 nm, depending on the polarisation, it reflects 60% across c and 57% along c, a contrast of 3 points.", "Between 0.5 and 5 eV, a small sphere of it in water absorbs with its most prominent peak at 3.45 eV, where its cross-section for each volume is 176 μm² per μm³ and ε is −2.9 + 1.8i. The sphere's plasmon needs ε₁ near −3.5 and a small ε₂.", "From 6.49 eV to 6.75 eV, ε₁ is negative for one polarisation and positive for another, and that is the widest of several such stretches. But to count as hyperbolic it has to be larger in size than ε₂ in both, and no such range is 0.05 eV wide. Within that stretch it comes nearest at 6.61 eV, where ε is 0.15 + 1.7i across c and −0.15 + 1.7i along c."]}, "run_times": {"this_property": ["r²SCAN+rVV10 single point with independent-particle optics (5 atoms, 245 k-points, 113 bands, k·p interpolation between the k-points): 67 s on 4 vCPUs (AMD EPYC)."]}}